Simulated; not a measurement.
{"film": "RhSi", "face": "MnP-type RhSi(011)", "precursor": "[RhCl(CO)2]2", "co_reactants": ["SiH3N(CH3)2"], "about": "A calculated cycle of thermal atomic layer deposition (ALD), in growth on one face of the film itself, so it says nothing of nucleation on another material. Its values are calculated, and use a measurement only where they say so. The precursor and the process may never have been tried, and volatility wasn't calculated. * marks an adsorbed species, (g) a gas and (s) a solid. Formulas show which atoms are joined, and no multiple bonds.", "caveat": "In rev-vdW-DF2's tests of this slab with Cl, CO and an adatom, a finer k-mesh than the energies' moved an energy of adsorption by up to 0.02 eV (1.2%), and more held layers by 0.05 eV (3.8%), where the percentages are of those energies' mean size. The film is taken to be this form of the crystal, though it may grow in another, or be amorphous.", "series": ["Thermal ALD on MnP-type RhSi(011) with SiH3N(CH3)2, in which the metal's precursor changes", "Thermal ALD on MnP-type RhSi(011) from [RhCl(CO)2]2, in which the co-reactant changes", "Thermal ALD from [RhCl(CO)2]2 and SiH3N(CH3)2, in which the film or its face changes"], "conditions": "Single RhCl(CO)2 units are in equilibrium with larger molecules, which are taken to land as such units with no barrier.", "method": {"slab": "The slab was cut from the crystal at rev-vdW-DF2's lattice (a = 5.570, b = 3.107, c = 6.393 Å), and is 7.0 Å thick, with its lowest 50% of atoms held and Si outermost. In rev-vdW-DF2 it had the lowest surface energy of 38 endings of 9 low-index faces that aren't polar, each in its smallest cell, at chemical potentials midway between those of the film's equilibria with its two neighbouring solids.", "dft": "Plane-wave PAW DFT in our DFT code. Each adsorbed fragment and each step was calculated alone on a slab about 11 to 14 Å wide. Learned potentials proposed poses and paths, and rev-vdW-DF2 gave the structures and the adsorbates' harmonic vibrations. r²SCAN+rVV10, optB88-vdW and RPBE are single points on those. optB88-vdW is close kin to rev-vdW-DF2, so their agreement shows little. RPBE has no dispersion, and can leave a molecule unbound on those structures, which acts as a false barrier to its landing, so its kinetics means little for bulky precursors.", "network": "The steps were listed by rule: the loss of each ligand, the scissions of small fragments, chosen transfers of H and of ligands, and the ways to volatile products. A step outside that list may be faster. A metal complex or silane that any of our cycles doses is taken only in the pose in which it lands, even where a step makes it on the face. Some have a form that is lower by 0.2 to about 2 eV, so such a step can be far too slow. A larger ligand breaks down only by the one or two routes that a rough search with the learned potential PET-MAD found easiest, and takes H in one order. That choice matters: for one Ru precursor, adding other cycles' carbon fragments cut the growth 7 to 600 times, and the precursor's own deposition thousands of times.", "rates": "Harmonic transition-state theory, on the adsorbates' own modes less a saddle's lowest, with those under 50 cm⁻¹ raised to that, and ideal gases with their full entropy. There's no tunnelling, and equivalent paths count once. Diffusion and a molecule's landing in its adsorbed state are assumed to have no barrier. An atom joins or leaves a solid, with no barrier, as a bare adatom. On a flat face a lone one usually lies well above the solid, so the last ligand may leave more easily at a real step or island. A metal atom can also do so with one of the face's O, as at a kink, and in a further run with one halogen. Either can give etching, which may or may not be real. Where DFT's layers of a compound film's own elements, or of Al or Zn, gather into islands, atoms also pass straight between those and the solids, which can speed etching as well as growth, though a step's values are a lone adatom's. Other atoms first have to leave theirs.", "simulation": "Our own mean-field rate equations, with 15 sites a nm² and nothing fitted to measurements, ran from the clean face for up to 100 cycles. Residues can go on building up for thousands, so even a growth that isn't marked as still changing may later fall, or stop. By-products never return, one with a metal, Si or B but no C or H leaves no faster than its vapour pressure in that functional allows (where it isn't also a reactant, and the calculated solids and 100 Pa of O2 can make it up; RPBE's is often many powers of ten above the others', and can give false etching), and the face keeps its structure. In a cycle, residues stay on top and block the face, and a solid that their chemical potentials favour is only noted. The precursor was also run by itself, on the steps that all its cycles on this face share, and once more with its metal's carbides, nitrides, oxides and phosphides free to grow and one atomic layer of the film within reach. Any carbon of its own can also become graphite, with no barrier, in a third such run, and in no other. In those three its own O, and its N except on a nitride, are crowded as its other fragments are. No other solid has a surface of its own, so the model can miss the growth of an oxide that ends a real window. The cycles ended sooner only where they repeated exactly, or were very slow to integrate. Any others are marked as still changing if their deposit varied by over 5% plus 0.005 atoms a nm² in the last 30, unless they swing. A swing's mean can depend on the time steps. The metal and each calculated compound of the film's two elements can grow, with no barrier to nucleation or to mixing, though a bare metal atom reaches a compound only through its pure solid, and one atomic layer of the earlier film can react in each cycle, or in the whole of a reactant's run by itself. Many windows rest on that depth. Si or B that nothing takes up stays adsorbed, so its dose limits itself by assumption. Bare foreign adatoms that are under 1e-20 a site name no solid, unless the face also holds islands of them, or bare carbon chains. A gas whose solids weren't calculated is assumed to have another halide's vapour pressure: RhCl3 takes RhI3's. In rev-vdW-DF2 at 300 °C, 37 pairs of one metal's like chlorides, bromides and iodides, of which at least one was under 100 Pa, differed by a mean 0.8 powers of ten (6% of the free energy of vaporisation), and Mo's and Rh's fluorides by up to 4.", "crowding": "A fragment's binding weakens as in DFT's layers of it, or of one with the same two or more atoms other than H, and steeply beyond the densest, which a small cell can make too sharp for a large ligand. Any other, and NH3, is raised by the layer's spreading pressure times its van der Waals footprint, and if it's volatile by at most its binding. Any attraction in DFT's layers is left out, unless single atoms gather into islands. A gas with a calculated vapour pressure counts as volatile above 1e-4 Pa, a sharp switch that can itself start or stop the growth. Only this cycle's own layers lend their curves, so another cycle on this face may crowd the same fragment differently. A molecule that may lie on top of the layer takes almost no room, so one that evaporates slowly can pile up past a layer. A metal complex's saddle is raised as its reactants are, and any other by the mean of its two sides. There are no hydrogen bonds between unlike species, so NH3 and H2O are hindered too much. In 5678 of our rev-vdW-DF2 calculations of a fragment or a saddle in a layer of another, made after this rule was chosen, the mean rise was 0.52 eV, and 0.80 eV by this rule, whose mean error was 0.50 eV (77% of the rises' mean size). 40% of those layers were of O, CO, Cl or F, and 75% on pure metals. A full layer can jam, since a step's products need their whole size in it, which can give a false lack of growth. Growth can be very sensitive to those sizes: making one residue 7% smaller cut one cycle's a hundredfold, and giving fragments that differ only in H their own sizes, in place of one, moved some onsets by over 200 K, in several functionals alike. The model also assumes that H crowds only H, that bare metal atoms crowd only each other, that a co-reactant's own O, N, halogen, Si, B, Al or Zn species crowd only each other (but for O beside a halide or oxide precursor), and that all the rest crowd each other. In DFT's layers those groups do crowd each other. The assumption stands in for a real layer's defects and for reactions on top of it, so the groups' amounts can add up to more than a real face holds. One further run has a single group. Where a layer was calculated in two cells, and its lone fragment binds more strongly in the wider one than in the narrower, that gain is left out, as is any smaller repulsion."}, "checks_against_measurements": ["This model missed our pass mark against published processes (70% of each outcome right, and temperatures within 50 K, better than guessing their median and 75% in order). So did an earlier version, whose cases guided its changes. It ran at its own doses, on flat faces, and is fitted to no case, but wasn't built blind to any. Growth counted, self-limited or not, at any temperature that the paper tried, unless one foreign solid stayed favoured. The figures are rev-vdW-DF2's. Its new cases are too few for a pass. Of 6 processes that grew the metal, it grew it in 3, but all of those are just old cases with one more dose. In 6 that grew an oxide or a nitride, it grew no metal, but nothing else either. For 7 precursors, its temperatures of decomposition were a mean 219 K from the published ones (42% of the absolute temperature; +162 K with its sign), or 120 K (23%; +40 K) if their carbon can become graphite, against 85 K for guessing their median. Many of the published ones are only upper bounds, and one is disputed. On the old cases, which are no test of the changes, it grew the metal in 19 of the 24 that did (RPBE in 4, and rev-vdW-DF2 in 2 if every adsorbate crowds every other), and wrongly in 3 of the 11 that didn't. It was off by 78 K (16%; +58 K) in 18 lowest reported temperatures of growth, against 47 K for guessing, and by 267 K (50%; +255 K) in 8 of decomposition, or 126 K (24%; +37 K) with graphite, against 86 K. Temperatures outside 50 to 650 °C count as those ends, and without graphite 9 of the 15 precursors didn't decompose below 650 °C. Most of the processes that grew the metal burn the ligands of Ru, Rh or Ir, and none confirms the model's growth from a chloride, or of a silicide or an aluminide.", "Against the tabulated enthalpies of 26 whole reactions of 12 precursors (halides, carbonyls and RuO₄), for each molecule of precursor, the mean absolute error was 1.57 eV (47% of the mean size) in rev-vdW-DF2, 1.59 (47%) in r²SCAN+rVV10, 1.94 (57%) in optB88-vdW and 1.76 (52%) in RPBE. Every one was too far uphill in every method, so the methods' spread doesn't show this error. VASP repeated three of them in all but RPBE, and was a further 0.05 to 0.36 eV uphill (2% to 13% of the error). In rev-vdW-DF2, 93 differences between them of over 0.3 eV (5.1 on average) were 15% off, and 95% had the right sign. So rev-vdW-DF2 missed our pass mark (0.5 eV and 15%). For 3 that burn two precursors' ligands, the mean absolute error was 5.53 eV (8.9% of the mean size) in rev-vdW-DF2, 4.46 (7.1%) in r²SCAN+rVV10, 5.67 (9.1%) in optB88-vdW and 4.88 (7.8%) in RPBE. So rev-vdW-DF2 missed our pass mark (the same).", "Against 15 barriers of small molecules on Ru, Rh, Ir and NiAl, derived from measurements (three are those of functionals that match molecular beams, one of them RPBE), the mean absolute error was 0.41 eV (46% of the mean size) in rev-vdW-DF2, 0.50 (55%) in r²SCAN+rVV10, 0.35 (39%) in optB88-vdW and 0.16 (18%) in RPBE. On average rev-vdW-DF2 put the 7 from the gas 0.56 eV (77%) too low, the 5 splittings on the surface 0.29 eV (31%) too low and the 3 recombinations 0.28 eV (22%) too high. In rev-vdW-DF2, 29 differences between them of over 0.2 eV (0.87 on average) were 58% off, and 86% had the right sign. So rev-vdW-DF2 missed our pass mark (0.2 eV and 25%, with differences under 50% off and 85% right in sign). RPBE met it. Trends between faces are barely tested. No measured case had a halogen, a precursor or a large ligand, or was on Mo or a silicide.", "Against 9 binding energies of H, O and small molecules on Ru, Rh and Ir, derived from measurements, the mean absolute error was 0.33 eV (29% of the mean size) in rev-vdW-DF2, 0.49 (43%) in r²SCAN+rVV10, 0.33 (29%) in optB88-vdW and 0.29 (25%) in RPBE. In rev-vdW-DF2, all of them were too strong. RPBE's error is mostly that of NH₃ and two alkanes, which it binds too weakly or not at all. So rev-vdW-DF2 missed our pass mark (0.2 eV and 25%, with differences under 50% off and 85% right in sign). Trends between faces are barely tested. No measured case had a halogen, a precursor or a large ligand, or was on Mo or a compound."], "this_network": {"fragments": 89, "steps": {"with a saddle": 143, "with no saddle on their lowest proposed path": 2, "with an estimated top": 3, "dropped, since a fragment of theirs falls apart by itself": 1}, "layers": 22}, "how_steps_are_given": "All are for the bare face, and count from reactants that lie apart, so crowding changes them. A rate is the constant times each reactant's coverage, and a landing's is for one site at its dose's pressure. The lists of fastest steps rank only scissions, chosen transfers and desorption, and not additions or most other reverse steps, which may be faster.", "cycle": {"simulation": "rev-vdW-DF2's at 300 °C", "outcome": "self-limited growth; a dose converts or removes nearly all of the main solid within reach, so the amounts may depend on that assumed depth", "its last cycle's balance for each Rh atom, to two figures, without traces but with side reactions, which an endless supply of gas can make huge": "0.42 [RhCl(CO)2]2(g) + 0.16 RhCl(CO)2(g) + 1.8 SiH3N(CH3)2(g) → 0.33 Rh3Si4(s) + 0.076 SiHCl3(g) + 0.081 HN(CH3)2(g) + 1.6 CH3NCH2(g) + 0.37 SiCl2(g) + 0.062 HCN(g) + 2 CO(g) + 3.5 H2(g)", "route": "One closed route along that cycle's net flows, for one unit of Rh3Si4. Others run beside it, so its net reaction needn't be the balance.", "net": {"reaction": "3/2 [RhCl(CO)2]2(g) + 11/2 SiH3N(CH3)2(g) → Rh3Si4(s) + 11/2 CH3NCH2(g) + 3/2 SiCl2(g) + 6 CO(g) + 11 H2(g)", "electronic energy, and free energy at 200, 300 and 400 °C with each gas at 1 bar, in eV": {"rev-vdW-DF2": [7.21, -4.91, -7.07, -9.24], "r²SCAN+rVV10": [8.68, -3.44, -5.61, -7.78], "optB88-vdW": [7.76, -4.36, -6.53, -8.7], "RPBE": [6.7, -5.42, -7.59, -9.76]}, "by_other_methods": {"about": "Enthalpy at 298 K, partly from measurement. The gases and the solid's free atoms are in each method, in Gaussians, with rev-vdW-DF2's vibrations. It has no spin–orbit coupling, whose lowering of a heavy atom would put deposition further downhill. No rate or simulation uses it. Against the tabulated enthalpies of 12 reductions of gaseous halides and oxides by H₂, the mean absolute error was 0.46 eV (20% of the mean size) in ωB97M-V, 0.55 (23%) in ωB97M(2) and 0.35 (15%) in CCSD(T). So ωB97M-V missed our pass mark (0.5 eV and 15%). On the 26 reactions by which the slabs' methods were checked, the mean absolute error was 0.72 eV (21% of the mean size) in ωB97M-V, 0.85 (25%) in ωB97M(2) and 0.32 (9.4%) in CCSD(T). On the 3 that burn ligands, the mean absolute error was 1.68 eV (2.7% of the mean size) in ωB97M-V, 1.68 (2.7%) in ωB97M(2) and 0.32 (2.1%) in CCSD(T) (on the 1 that gave a value). No scored case had Rh or Ir.", "enthalpy_at_25_°C_eV": {"ωB97M-V": 3.85, "ωB97M(2)": 5.59}}}, "doses": [{"dose": "[RhCl(CO)2]2", "sum": "3/2 [RhCl(CO)2]2(g) + 3 Si* → 3/2 Rh2Si(s) + 3/2 SiCl2(g) + 6 CO(g)", "steps": [{"step": "[RhCl(CO)2]2(g) → 2 RhCl(CO)2*", "times": "3/2", "rev-vdW-DF2": [-4.66, 0.0, 3.6, 3.6, 3.5], "r²SCAN+rVV10": [-5.03, 0.0, 3.6, 3.6, 3.5], "optB88-vdW": [-4.49, 0.0, 3.6, 3.6, 3.5], "RPBE": [-2.18, 0.0, 3.6, 3.5, 2.6]}, {"step": "RhCl(CO)2* → RhCl(CO)* + CO*", "times": "3", "note": "Its top is the highest of several saddles.", "rev-vdW-DF2": [0.12, 0.51, 8.0, 8.9, 9.6], "r²SCAN+rVV10": [0.22, 0.55, 7.5, 8.5, 9.3], "optB88-vdW": [0.07, 0.41, 9.1, 9.8, 10.4], "RPBE": [0.08, 0.13, 12.0, 12.2, 12.4], "bonds_at_the_saddle": "Rh–C 2.22 Å", "log10_prefactor": 13.4}, {"step": "RhCl(CO)* → RhCl* + CO*", "times": "3", "rev-vdW-DF2": [0.61, 0.98, 2.4, 4.2, 5.5], "r²SCAN+rVV10": [0.7, 1.0, 2.2, 4.0, 5.3], "optB88-vdW": [0.59, 0.94, 2.9, 4.6, 5.8], "RPBE": [0.66, 0.83, 4.0, 5.5, 6.6], "bonds_at_the_saddle": "Rh–C 2.67 Å", "log10_prefactor": 12.8}, {"step": "RhCl* → Rh* + Cl*", "times": "3", "rev-vdW-DF2": [0.05, 0.26, 9.7, 10.2, 10.5], "r²SCAN+rVV10": [0.08, 0.34, 8.9, 9.5, 10.0], "optB88-vdW": [0.02, 0.26, 9.7, 10.2, 10.5], "RPBE": [-0.12, 0.24, 10.0, 10.4, 10.7], "bonds_at_the_saddle": "Rh–Cl 2.38 Å", "log10_prefactor": 12.5}, {"step": "CO* → CO(g)", "times": "6", "rev-vdW-DF2": [1.28, 1.28, 3.1, 5.3, 6.8], "r²SCAN+rVV10": [1.32, 1.32, 2.7, 5.0, 6.5], "optB88-vdW": [1.23, 1.23, 3.6, 5.7, 7.2], "RPBE": [0.81, 0.81, 8.1, 9.4, 10.4], "log10_prefactor": 16.6}, {"step": "Rh* → Rh(s)", "times": "3", "reaction_energy_eV": {"rev-vdW-DF2": -0.7, "r²SCAN+rVV10": -0.77, "optB88-vdW": -0.65, "RPBE": -0.54}}, {"step": "3/4 Rh(s) + Si* → 1/4 Rh3Si4(s)", "times": "4", "reaction_energy_eV": {"rev-vdW-DF2": -0.84, "r²SCAN+rVV10": -1.01, "optB88-vdW": -0.78, "RPBE": -0.84}}, {"step": "Rh3Si4(s) → 3 RhSi(s) + Si*", "reaction_energy_eV": {"rev-vdW-DF2": -0.31, "r²SCAN+rVV10": -0.2, "optB88-vdW": -0.33, "RPBE": -0.3}}, {"step": "5/2 RhSi(s) → 1/2 Rh5Si3(s) + Si*", "times": "6/5", "reaction_energy_eV": {"rev-vdW-DF2": 0.69, "r²SCAN+rVV10": 0.85, "optB88-vdW": 0.67, "RPBE": 0.67}}, {"step": "2 Rh5Si3(s) → 5 Rh2Si(s) + Si*", "times": "3/10", "reaction_energy_eV": {"rev-vdW-DF2": 0.78, "r²SCAN+rVV10": 0.89, "optB88-vdW": 0.72, "RPBE": 0.79}}, {"step": "Cl* + Si* → SiCl*", "times": "3/2", "rev-vdW-DF2": [0.34, 0.72, 4.7, 6.1, 7.0], "r²SCAN+rVV10": [0.35, 0.8, 3.8, 5.3, 6.4], "optB88-vdW": [0.38, 0.78, 4.1, 5.5, 6.6], "RPBE": [0.28, 0.77, 4.2, 5.7, 6.7], "bonds_at_the_saddle": "Si–Cl 2.31 Å", "log10_prefactor": 12.4}, {"step": "SiCl* + Cl* → SiCl2*", "times": "3/2", "rev-vdW-DF2": [0.04, 0.33, 9.0, 9.6, 10.0], "r²SCAN+rVV10": [0.01, 0.33, 9.0, 9.6, 10.0], "optB88-vdW": [0.05, 0.35, 8.8, 9.4, 9.9], "RPBE": [0.3, 0.52, 6.9, 7.9, 8.6], "bonds_at_the_saddle": "Si–Cl 3.46 Å", "log10_prefactor": 12.5}, {"step": "SiCl2* → SiCl2(g)", "times": "3/2", "rev-vdW-DF2": [2.71, 2.71, -10.9, -6.1, -2.8], "r²SCAN+rVV10": [3.11, 3.11, -15.2, -9.6, -5.7], "optB88-vdW": [2.66, 2.66, -10.4, -5.7, -2.4], "RPBE": [1.89, 1.89, -2.3, 1.0, 3.3], "log10_prefactor": 17.7}]}, {"dose": "SiH3N(CH3)2", "sum": "3/2 Rh2Si(s) + 11/2 SiH3N(CH3)2(g) → Rh3Si4(s) + 11/2 CH3NCH2(g) + 11 H2(g) + 3 Si*", "steps": [{"step": "SiH3N(CH3)2(g) → SiH3N(CH3)2*", "times": "11/2", "rev-vdW-DF2": [-1.76, 0.0, 5.0, 4.9, 4.9], "r²SCAN+rVV10": [-1.98, 0.0, 5.0, 4.9, 4.9], "optB88-vdW": [-1.7, 0.0, 5.0, 4.9, 4.9], "RPBE": [-0.62, 0.0, 5.0, 4.3, 3.7]}, {"step": "SiH3N(CH3)2* → SiH2N(CH3)2* + H*", "times": "11/2", "rev-vdW-DF2": [-0.9, 0.05, 12.8, 12.9, 12.9], "r²SCAN+rVV10": [-0.98, 0.07, 12.6, 12.7, 12.8], "optB88-vdW": [-0.88, 0.07, 12.7, 12.8, 12.8], "RPBE": [-0.83, 0.07, 12.6, 12.7, 12.8], "bonds_at_the_saddle": "Si–H 2.11 Å", "log10_prefactor": 13.3}, {"step": "SiH2N(CH3)2* → SiHN(CH3)2* + H*", "times": "11/2", "rev-vdW-DF2": [0.06, 0.48, 8.6, 9.5, 10.0], "r²SCAN+rVV10": [0.06, 0.52, 8.1, 9.1, 9.7], "optB88-vdW": [0.02, 0.55, 7.8, 8.8, 9.5], "RPBE": [0.02, 0.46, 8.8, 9.6, 10.2], "bonds_at_the_saddle": "Si–H 2.78 Å", "log10_prefactor": 13.6}, {"step": "SiHN(CH3)2* → N(CH3)2* + SiH*", "times": "11/2", "rev-vdW-DF2": [0.56, 0.56, 8.1, 9.1, 9.8], "r²SCAN+rVV10": [0.6, 0.6, 7.8, 8.8, 9.6], "optB88-vdW": [0.54, 0.57, 7.8, 8.8, 9.6], "RPBE": [0.22, 0.36, 10.1, 10.7, 11.2], "bonds_at_the_saddle": "N–Si 2.65 Å", "log10_prefactor": 14.1}, {"step": "N(CH3)2* → CH3NCH2* + H*", "times": "11/2", "rev-vdW-DF2": [0.55, 0.82, 4.8, 6.1, 7.0], "r²SCAN+rVV10": [0.54, 0.86, 4.3, 5.7, 6.7], "optB88-vdW": [0.55, 0.84, 4.6, 5.9, 6.9], "RPBE": [0.61, 0.95, 3.4, 4.9, 6.0], "bonds_at_the_saddle": "C–H 1.67 Å", "log10_prefactor": 13.3}, {"step": "CH3NCH2* → CH3NCH2(g)", "times": "11/2", "rev-vdW-DF2": [1.48, 1.48, 1.9, 4.4, 6.2], "r²SCAN+rVV10": [1.65, 1.65, 0.1, 2.9, 4.9], "optB88-vdW": [1.5, 1.5, 1.7, 4.2, 6.0], "RPBE": [0.75, 0.75, 9.7, 10.8, 11.6], "log10_prefactor": 17.4}, {"step": "SiH* → Si* + H*", "times": "11/2", "rev-vdW-DF2": [-0.23, 0.35, 9.7, 10.3, 10.7], "r²SCAN+rVV10": [-0.21, 0.38, 9.4, 10.1, 10.5], "optB88-vdW": [-0.28, 0.38, 9.4, 10.1, 10.5], "RPBE": [-0.21, 0.4, 9.1, 9.8, 10.3], "bonds_at_the_saddle": "Si–H 1.58 Å", "log10_prefactor": 13.4}, {"step": "5 Rh2Si(s) + Si* → 2 Rh5Si3(s)", "times": "3/10", "reaction_energy_eV": {"rev-vdW-DF2": -0.78, "r²SCAN+rVV10": -0.89, "optB88-vdW": -0.72, "RPBE": -0.79}}, {"step": "1/2 Rh5Si3(s) + Si* → 5/2 RhSi(s)", "times": "6/5", "reaction_energy_eV": {"rev-vdW-DF2": -0.69, "r²SCAN+rVV10": -0.85, "optB88-vdW": -0.67, "RPBE": -0.67}}, {"step": "3 RhSi(s) + Si* → Rh3Si4(s)", "reaction_energy_eV": {"rev-vdW-DF2": 0.31, "r²SCAN+rVV10": 0.2, "optB88-vdW": 0.33, "RPBE": 0.3}}, {"step": "2 H* → H2*", "times": "11", "note": "Its top is the highest of several saddles.", "rev-vdW-DF2": [0.52, 0.73, 6.4, 7.7, 8.5], "r²SCAN+rVV10": [0.69, 0.84, 5.3, 6.7, 7.7], "optB88-vdW": [0.55, 0.88, 4.9, 6.4, 7.5], "RPBE": [0.46, 0.84, 5.3, 6.7, 7.7], "bonds_at_the_saddle": "H–H 1.30 Å", "log10_prefactor": 14.1}, {"step": "H2* → H2(g)", "times": "11", "rev-vdW-DF2": [0.05, 0.05, 11.7, 11.7, 11.6], "r²SCAN+rVV10": [0.05, 0.05, 11.7, 11.7, 11.6], "optB88-vdW": [0.07, 0.07, 11.6, 11.5, 11.5], "RPBE": [-0.01, 0.0, 12.4, 12.3, 12.1], "log10_prefactor": 12.2}]}]}, "competing_reactions": {"fastest_steps_of_each_reactant_and_ligand": {"RhCl(CO)2*": [{"step": "RhCl(CO)2* → Rh(CO)2* + Cl*, with no saddle by assumption", "note": "Many starts of RhCl(CO)2* fell apart as they relaxed on the learned potential PET-MAD, so the simulation lets it split and rejoin with no saddle, beside any path that has one. DFT didn't test that.", "reaction_energy_eV": {"rev-vdW-DF2": -0.63, "r²SCAN+rVV10": -0.65, "optB88-vdW": -0.7, "RPBE": -0.94}}, {"step": "RhCl(CO)2* → Rh(CO)2* + Cl*", "rev-vdW-DF2": [-0.63, 0.17, 11.2, 11.5, 11.7], "r²SCAN+rVV10": [-0.65, 0.21, 10.7, 11.1, 11.4], "optB88-vdW": [-0.7, 0.09, 12.0, 12.2, 12.3], "RPBE": [-0.94, 0.06, 12.4, 12.5, 12.6], "bonds_at_the_saddle": "Rh–Cl 3.19 Å", "log10_prefactor": 13.0}, {"step": "RhCl(CO)2* → RhCl(CO)* + CO*", "values": "as above"}, {"step": "RhCl(CO)2* → RhCl(CO)2(g)", "rev-vdW-DF2": [3.52, 3.52, -18.5, -12.1, -7.7], "r²SCAN+rVV10": [3.83, 3.83, -21.8, -14.8, -10.0], "optB88-vdW": [3.46, 3.46, -17.8, -11.6, -7.2], "RPBE": [2.0, 2.0, -2.3, 1.3, 3.7], "log10_prefactor": 18.8}], "SiH3N(CH3)2*": [{"step": "SiH3N(CH3)2* → SiH2N(CH3)2* + H*", "values": "as above"}, {"step": "SiH3N(CH3)2* → N(CH3)2* + SiH3*", "rev-vdW-DF2": [-0.21, 0.69, 5.8, 7.1, 8.0], "r²SCAN+rVV10": [-0.21, 0.78, 4.9, 6.3, 7.3], "optB88-vdW": [-0.22, 0.63, 6.4, 7.6, 8.4], "RPBE": [-0.37, 0.73, 5.4, 6.8, 7.7], "bonds_at_the_saddle": "N–Si 2.23 Å", "log10_prefactor": 13.2}, {"step": "SiH3N(CH3)2* → SiH3N(CH3)2(g)", "rev-vdW-DF2": [1.76, 1.76, 0.5, 3.6, 5.8], "r²SCAN+rVV10": [1.98, 1.98, -1.9, 1.6, 4.1], "optB88-vdW": [1.7, 1.7, 1.1, 4.1, 6.2], "RPBE": [0.62, 0.62, 12.7, 13.1, 13.1], "log10_prefactor": 19.1}], "CO*": [{"step": "CO* → CO(g)", "values": "as above"}, {"step": "CO* → C* + O*", "rev-vdW-DF2": [1.58, 2.48, -13.8, -9.2, -6.0], "r²SCAN+rVV10": [1.52, 2.57, -14.7, -10.0, -6.7], "optB88-vdW": [1.5, 2.41, -13.0, -8.6, -5.5], "RPBE": [1.65, 2.48, -13.8, -9.2, -6.0], "bonds_at_the_saddle": "C–O 2.26 Å", "log10_prefactor": 12.6}]}, "the_precursor_alone": {"gases_given_off_less_taken_up_per_nm2": {"CO(g)": 49, "RhCl(CO)2(g)": -13, "[RhCl(CO)2]2(g)": -5.9, "Cl2(g)": 4.9, "SiCl4(g)": 1.2}, "left_on_each_nm2": {"Cl*": 9.1, "SiCl3*": 0.31, "Rh*": 0.093}, "doubt": "On a real face they may stay, or react in another way.", "one_of_its_routes": "RhCl(CO)2(g) → Rh(s) + 1/2 Cl2(g) + 2 CO(g)", "steps": [{"step": "RhCl(CO)2(g) → RhCl(CO)2*", "rev-vdW-DF2": [-3.52, 0.0, -1.6, 0.5, 2.0], "r²SCAN+rVV10": [-3.83, 0.0, -2.8, -0.5, 1.1], "optB88-vdW": [-3.46, 0.0, -1.8, 0.4, 1.8], "RPBE": [-2.0, 0.0, 1.5, 3.0, 3.6]}, {"step": "RhCl(CO)2* → RhCl(CO)* + CO*", "values": "as above"}, {"step": "RhCl(CO)* → RhCl* + CO*", "values": "as above"}, {"step": "RhCl* → Rh* + Cl*", "values": "as above"}, {"step": "CO* → CO(g)", "times": "2", "values": "as above"}, {"step": "2 Cl* → Cl2(g)", "times": "1/2", "note": "No minimum was found for Cl2*, whose pieces stand for it.", "rev-vdW-DF2": [4.43, 4.43, -31.4, -23.3, -17.6], "r²SCAN+rVV10": [4.84, 4.84, -35.8, -26.9, -20.7], "optB88-vdW": [4.54, 4.54, -32.5, -24.2, -18.4], "RPBE": [4.0, 4.0, -26.8, -19.5, -14.4], "log10_prefactor": 15.7}, {"step": "Rh* → Rh(s)", "values": "as above"}]}, "by_thermodynamics": {"[RhCl(CO)2]2": {"reaction": "37/4 RhSi(s) + [RhCl(CO)2]2(g) → 9/4 Rh5Si3(s) + 2 SiO2(s) + 4 C(s) + 1/2 SiCl4(g)", "electronic energy, and free energy at 200, 300 and 400 °C with each gas at 1 bar, in eV": {"rev-vdW-DF2": [-11.32, -10.15, -9.94, -9.7], "r²SCAN+rVV10": [-12.28, -11.12, -10.9, -10.67], "optB88-vdW": [-11.66, -10.49, -10.28, -10.05], "RPBE": [-8.45, -7.28, -7.06, -6.83]}}, "SiH3N(CH3)2": {"reaction": "SiH3N(CH3)2(g) → 1/4 Si3N4(s) + 1/4 SiC(s) + H2(g) + 7/4 CH4(g)", "electronic energy, and free energy at 200, 300 and 400 °C with each gas at 1 bar, in eV": {"rev-vdW-DF2": [-2.97, -3.84, -4.0, -4.16], "r²SCAN+rVV10": [-3.24, -4.11, -4.27, -4.43], "optB88-vdW": [-3.0, -3.87, -4.04, -4.19], "RPBE": [-2.63, -3.5, -3.66, -3.82]}}}, "decomposition_in_the_gas": {"method": "Single points in Gaussian bases in our DFT code, on PBE0-D3(BJ) structures, for the single steps that a search with the learned potential OrbMol-v2 found likeliest. Saddles have transition-state theory's rates, and bonds that break without one a ceiling, from rejoining at every collision. Surfaces, chains and routes of several steps aren't counted, and can be far faster. Against 5 measured rates of silanes' and aluminium alkyls' eliminations at high pressure, the rates were off by a mean factor of 18.1 in ωB97M-V, 19.8 in PBE0-D3(BJ) and 86.0 in r²SCAN-D4. So ωB97M-V missed our pass mark (tenfold, with differences under 50% off and 85% right in sign). No transition metal's rate was checked, nor the slowing at low pressure. These rates aren't in the simulation.", "[RhCl(CO)2]2": {"fastest_at_400_°C": "Rh2Cl2(CO)4 → Rh2Cl2(CO)3 + CO", "doubts": ["Some of these results are doubtful; see the notes after them."], "log10 of a ceiling on the calculated channels' forward rate per second at 200, 300 and 400 °C": {"ωB97M-V": [-3.2, 0.6, 3.3], "PBE0-D3(BJ)": [-6.4, -2.0, 1.1], "r²SCAN-D4": [-8.6, -3.8, -0.5], "ωB97M(2)": [-6.1, -1.8, 1.2]}, "notes_on_the_results": {"doubts": ["The splitting of Rh2Cl2(CO)4 isn't counted as decomposition. The total lacks their reactions with each other, and the oligomers' own channels, but for a neutral ligand's loss."]}}, "SiH3N(CH3)2": {"fastest_at_400_°C": "SiH3N(CH3)2 → SiHN(CH3)2 + H2", "log10 of the calculated channels' forward rate per second at 200, 300 and 400 °C": {"ωB97M-V": [-14.8, -9.8, -6.3], "PBE0-D3(BJ)": [-13.4, -8.7, -5.3], "r²SCAN-D4": [-12.9, -8.3, -4.9], "ωB97M(2)": [-15.8, -10.6, -7.0], "CCSD(T)": [-15.0, -10.0, -6.5]}}}}, "simulated_growth": {"about": "Simulated every 25 °C. Growth is the metal's atoms a nm² in the last cycle, and counts from 0.15. That deposit may then still be changing, by tenfold or more. What one reactant deposits otherwise is named at about that share, and etching is a net loss of the metal. Such rates assume an endless supply of gas. Self-limited growth needn't be saturated, since the cycle may clear the residues that stop a reactant by itself. A window is where growth is self-limited, the metal's share of the deposit is within 9 at.% of the film's, the precursor doesn't go on depositing with its residues, and no foreign solid is named. One is named only if it's favoured at the end of every dose (in unlimited growth, of the precursor's), among the elements and the incomplete set of compounds, nearly all binary, that were calculated. The face also has to hold over one atom a nm² of each of its foreign elements, even if only in whole ligands, so a solid may be favoured within a window too. Of several, the one that gains most for each of its atoms is named, though another may be more stable. All four functionals put every checked deposition from a halide, a carbonyl or RuO4 too far uphill, by about half of its enthalpy's mean size, so a lack of growth, or etching, may be false even where they agree.", "doubt": "Any metal from the precursor by itself grows at this compound face's rates, though it would soon cover the face, so such growth may be false. The precursor's carbon has no sink in the model's main runs, so any that stays shuts the face, and limits the growth by assumption. A lack of deposition by the precursor alone, or a window's upper end, is therefore no sign that it's stable. In the other limit, if its carbon can also become graphite with no barrier, which may be too easy, the precursor alone first goes on depositing at 325 °C in rev-vdW-DF2. RhCl3 (which is assumed to be as volatile as RhI3) leaves as fast as its vapour pressure in the model allows at 550 to 625 °C in r²SCAN+rVV10. That rate is an upper bound, and the pressure can be several powers of ten off, so any etching, onset or end of growth there is unsure. It counts as the film because the whole deposit is within 9 at.% of its composition. Near or below the simulated amounts of Cl*, DFT's layers rebuild the face or react, so their saturation is unsure, and a real face may go on reacting.", "rev-vdW-DF2": {"outcomes": {"50 to 75 °C": "no growth of RhSi", "100 to 125 °C": "no growth of RhSi, with solid C favoured", "150 to 225 °C": "self-limited growth, with solid C favoured", "250 to 350 °C": "self-limited growth; a dose converts or removes nearly all of the main solid within reach, so the amounts may depend on that assumed depth", "375 to 500 °C": "unlimited growth; a dose converts or removes nearly all of the main solid within reach, so the amounts may depend on that assumed depth", "525 to 650 °C": "unlimited growth"}, "Rh in a cycle": [0, 0.15, 1.8, 25, 27, 29, 40], "Si in a cycle": [0, 0.21, 2.4, 34, 36, 38, 54], "Rh from the precursor alone, with no sink for its carbon": [0.01, 0.021, 0, 0.0072, 0.087, 1.1, 11], "Rh from the precursor alone, if its residues can form solids, and its carbon graphite, with no barrier": [0.01, 0.021, 0, 0.0072, 0.087, 1.1, 11], "still_changing_in_the_last_cycle": "150 °C", "C left in broken ligands by its first dose": [0, 0, 0, 0, 0, 0, 0], "at_125_°C_where_the_cycles_give_no_growth": {"left_on_each_nm2": {"Si*": 15, "Rh(CO)2*": 3.0, "Rh(CO)*": 0.77, "CH2NC*": 0.058}, "most_limiting_step": "CO* → CO(g), in the dose and purge of SiH3N(CH3)2. Its barrier on the bare face is 1.28 eV. Made ten times faster both ways, it raises the growth a few cycles later from 0.027 to 0.07, the most of 21 tried that pile up no residue."}}, "r²SCAN+rVV10": {"outcomes": {"50 to 100 °C": "no growth of RhSi", "125 to 150 °C": "no growth of RhSi, with solid C favoured", "175 °C": "self-limited growth, with solid SiC favoured", "200 to 275 °C": "self-limited growth, with solid C favoured", "300 to 425 °C": "self-limited growth; a dose converts or removes nearly all of the main solid within reach, so the amounts may depend on that assumed depth", "450 to 575 °C": "unlimited growth; a dose converts or removes nearly all of the main solid within reach, so the amounts may depend on that assumed depth", "600 to 650 °C": "unlimited growth"}, "°C": [100, 150, 200, 250, 300, 350, 400], "Rh in a cycle": [0, 0.025, 1.5, 2.5, 25, 26, 28], "Si in a cycle": [0, 0.033, 1.9, 3.4, 33, 34, 37], "Rh from the precursor alone, with no sink for its carbon": [0, 0, 0.016, 0, 0.0066, 0.055, 0.59], "Rh from the precursor alone, if its residues can form solids, and its carbon graphite, with no barrier": [0, 0, 0.016, 0, 0.0066, 0.055, 0.59], "still_changing_in_the_last_cycle": "150 °C", "earlier_cycles_that_did_grow_where_the_last_doesn't,_if_ten_or_more": {"150 °C": 59}, "C left in broken ligands by its first dose": [0, 0, 0, 0, 0, 0, 0], "at_150_°C_where_the_cycles_give_no_growth": {"left_on_each_nm2": {"Si*": 15, "Rh(CO)2*": 2.9, "CN*": 0.6, "Rh(CO)*": 0.55}, "most_limiting_step": "RhCl(CO)* → RhCl* + CO*, in the dose and purge of SiH3N(CH3)2. Its barrier on the bare face is 1.00 eV. Made ten times faster both ways, it raises the growth a few cycles later from 0.025 to 0.5, the most of 18 tried that pile up no residue."}}, "optB88-vdW": {"outcomes": {"50 to 75 °C": "no growth of RhSi", "100 to 125 °C": "no growth of RhSi, with solid C favoured", "150 °C": "self-limited growth, with solid SiC favoured", "175 °C": "self-limited growth, with solid Si3N4 favoured", "200 °C": "self-limited growth, with solid C favoured", "225 to 300 °C": "self-limited growth, with solid C favoured; a dose converts or removes nearly all of the main solid within reach, so the amounts may depend on that assumed depth", "325 to 350 °C": "self-limited growth; a dose converts or removes nearly all of the main solid within reach, so the amounts may depend on that assumed depth", "375 to 525 °C": "unlimited growth; a dose converts or removes nearly all of the main solid within reach, so the amounts may depend on that assumed depth", "550 to 650 °C": "unlimited growth"}, "°C": [100, 150, 200, 250, 300, 350, 400], "Rh in a cycle": [0.017, 0.64, 4.8, 24, 27, 28, 38], "Si in a cycle": [0.022, 0.85, 6.4, 32, 35, 38, 51], "Rh from the precursor alone, with no sink for its carbon": [0.017, 0, 0, 0.009, 0.036, 0.48, 4.8], "Rh from the precursor alone, if its residues can form solids, and its carbon graphite, with no barrier": [0.017, 0, 0, 0.009, 0.036, 0.48, 4.8], "C left in broken ligands by its first dose": [0, 0, 0, 0, 0, 0, 0], "at_125_°C_where_the_cycles_give_no_growth": {"left_on_each_nm2": {"Si*": 15, "Rh(CO)2*": 3.1, "CH2NC*": 0.48, "CN*": 0.24}, "most_limiting_step": "CO* → CO(g), in the dose and purge of [RhCl(CO)2]2. Its barrier on the bare face is 1.23 eV. Made ten times faster both ways, it raises the growth a few cycles later from 0.085 to 0.17, the most of 20 tried that pile up no residue."}}, "RPBE": {"outcomes": {"50 to 75 °C": "no growth of RhSi", "225 to 475 °C": "self-limited growth; a dose converts or removes nearly all of the main solid within reach, so the amounts may depend on that assumed depth", "500 to 650 °C": "unlimited growth; a dose converts or removes nearly all of the main solid within reach, so the amounts may depend on that assumed depth"}, "°C": [100, 150, 200, 250, 300, 350, 400], "Rh in a cycle": [0.75, 3.8, 8.5, 20, 20, 21, 22], "Si in a cycle": [0.99, 5.1, 11, 26, 27, 28, 29], "Rh from the precursor alone, with no sink for its carbon": [0.025, 0, 0, 0, 0.017, 0.14, 0.76], "Rh from the precursor alone, if its residues can form solids, and its carbon graphite, with no barrier": [0.025, 0, 0, 0, 0.017, 0.14, 0.76], "C left in broken ligands by its first dose": [0, 0, 0, 0, 0, 0, 0], "at_75_°C_where_the_cycles_give_no_growth": {"left_on_each_nm2": {"Si*": 5.8, "SiCl*": 2.8, "Rh(CO)*": 2.4, "Rh(CO)2*": 1.6}, "most_limiting_step": "Rh(CO)* → Rh* + CO*, in the dose and purge of SiH3N(CH3)2. Its barrier on the bare face is 1.08 eV. Made ten times faster both ways, it raises the growth a few cycles later from 0.092 to 0.29, the most of 19 tried that pile up no residue. It makes a bare adatom, which real growth may not need."}}, "rev-vdW-DF2, if every adsorbate crowds every other": {"50 to 75 °C": "no growth of RhSi", "100 °C": "self-limited growth, off the film's composition", "125 to 175 °C": "self-limited growth", "200 to 225 °C": "no growth of RhSi", "300 to 375 °C": "self-limited growth; a dose converts or removes nearly all of the main solid within reach, so the amounts may depend on that assumed depth", "400 to 475 °C": "unlimited growth; a dose converts or removes nearly all of the main solid within reach, so the amounts may depend on that assumed depth", "500 to 650 °C": "unlimited growth"}, "rev-vdW-DF2, if a metal atom can join or leave the film with one halogen, as at a kink": {"50 to 75 °C": "no growth of RhSi", "100 to 125 °C": "no growth of RhSi, with solid C favoured", "150 to 225 °C": "self-limited growth, with solid C favoured", "250 to 350 °C": "self-limited growth; a dose converts or removes nearly all of the main solid within reach, so the amounts may depend on that assumed depth", "375 to 500 °C": "unlimited growth; a dose converts or removes nearly all of the main solid within reach, so the amounts may depend on that assumed depth", "525 to 650 °C": "unlimited growth"}}, "one_simulated_cycle": {"about": "Only the largest amounts are given.", "doses": [{"dose": "[RhCl(CO)2]2", "gases_given_off_less_taken_up": {"CO(g)": 54, "[RhCl(CO)2]2(g)": -11, "RhCl(CO)2(g)": -4.3, "SiCl2(g)": 4.3, "SiCl4(g)": 0.19, "Cl2(g)": 0.028, "C2H2(g)": 0.02}, "left_after_its_purge": {"Cl*": 9.9, "SiCl3*": 3.2, "CN*": 0.13}, "change_in_solids": {"Rh2Si(s)": 16, "Rh3Si4(s)": -2.1, "Rh(s)": 1.1}}, {"dose": "SiH3N(CH3)2", "gases_given_off_less_taken_up": {"H2(g)": 94, "SiH3N(CH3)2(g)": -48, "CH3NCH2(g)": 44, "SiCl2(g)": 5.5, "HN(CH3)2(g)": 2.2, "SiHCl3(g)": 2.0, "HCN(g)": 1.7}, "left_after_its_purge": {"Si*": 15, "Cl*": 2.2, "CN*": 0.13, "CHC*": 0.064}, "change_in_solids": {"Rh2Si(s)": -16, "Rh3Si4(s)": 11, "Rh(s)": -1.1}}]}, "simulated_window_up_to_400_°C": {"rev-vdW-DF2": "250 to 350 °C", "r²SCAN+rVV10": "300 to 400 °C", "optB88-vdW": "325 to 350 °C", "RPBE": "100 to 400 °C", "rev-vdW-DF2, if a metal atom can join or leave the film with one halogen, as at a kink": "250 to 350 °C", "what the precursor's own deposition leaves of each window if its carbon can also become graphite with no barrier": {"rev-vdW-DF2": "250 to 350 °C", "r²SCAN+rVV10": "300 to 400 °C", "optB88-vdW": "325 to 350 °C", "RPBE": "100 to 400 °C"}, "self-limited growth, without the window's other conditions": {"rev-vdW-DF2": "150 to 350 °C", "r²SCAN+rVV10": "175 to 400 °C", "optB88-vdW": "150 to 350 °C", "RPBE": "100 to 400 °C"}}}